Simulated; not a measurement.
{"formula": "Hg3CdS4", "space_group": "Pmn2_1", "property": "second-order optical susceptibility", "method": {"name": "r²SCAN perturbation theory to third order, for the electrons at low frequency with the ions held, on the structure from r²SCAN+rVV10", "program": "The DFT code, with our own scripts for the figures over directions", "known_error": "The error of these figures isn't known, since our tests against measurement counted no such run."}, "notes": ["The response has local fields but no excitons, and keeps r²SCAN's own gap, which is about 0.3 eV on its k-mesh, though a mesh can miss the band edges.", "The values leave out spin–orbit coupling."], "caution": "Some of these results are doubtful; see the notes after them.", "values": {"powder_d_pm_per_V": null, "largest_d_with_pump_and_harmonic_polarised_alike_pm_per_V": null}, "structure": {"cell": {"a": 8.323, "b": 7.209, "c": 6.791}, "sites": [["Hg", "2a", 0, 0.1672, 0], ["Hg", "4b", 0.2497, 0.3333, 0.4999], ["Cd", "2a", 0, 0.8327, 0.4997], ["S", "2a", 0, 0.1641, 0.6231], ["S", "2a", 0, 0.8332, 0.1262], ["S", "4b", 0.2486, 0.6673, 0.6229]], "relaxed_in": "r²SCAN+rVV10", "starting_structure": "a calculated one from the Alexandria database"}, "ground_state": {"method": "r²SCAN+rVV10", "program": "dft", "energy_above_hull_meV_per_atom": 36, "magnetic_order": "none"}, "notes_on_the_results": {"notes": ["This run failed a check, so its figures are only in these notes, as calculated, and aren't given as values. In r²SCAN+rVV10 the gap is only 0.27 eV, under our limit of 0.3 eV, below which a response of third order may be far off. In r²SCAN+rVV10 the least direct gap is only 0.27 eV, under our limit of 0.7 eV, below which a response of third order depends strongly on the gap, and may not be converged.", "d = χ⁽²⁾/2 in pm/V, with x, y and z along a, b and c: d₃₃ = −150, d₃₁ = −12.0, d₃₂ = −10.2, and symmetry gives the rest.", "Kurtz and Perry's root mean square over orientations, as for a powder, is 67.8 pm/V. With the pump and its harmonic polarised alike, d reaches 150 pm/V, along c.", "The electrons' refractive index at low frequency is 2.967 for light polarised along a, 2.959 along b and 2.923 along c. Miller's ratio, the powder's d over the cube of the mean susceptibility of 7.70, is 0.148 pm/V. The run bounds its own numerical error at 0.39 pm/V in an entry of d.", "The remaining notes are on the crystal's structure and ground state.", "In r²SCAN+rVV10, a gap as narrow as this crystal's is often half the real one, or less."]}, "run_times": {"this_property": ["r²SCAN DFPT Raman tensors and χ⁽²⁾ with their ground state (16 atoms, 48 k-points, 392-point k-mesh for the density and further k-points of its own for the field's response): 1.7 h on 16 vCPUs (Intel Xeon)."]}}